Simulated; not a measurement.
{"formula": "YBi(PO4)2", "space_group": "I-4m2", "property": "point defect", "of": {"defect": "Yb on Bi's site"}, "method": {"name": "r²SCAN supercell at one k-point, searched from several starting structures in PBEsol, corrected for its size, and set against HSE06's band edges", "program": "VASP 6.6.1, with our DFT code for the band edges and the permittivity, and pydefect 0.10.1 for the correction", "known_error": "Levels of a 4f shell weren't checked against measurement, but in r²SCAN Eu's lay 1.1 and 2.9 eV nearer the valence band, in two crystals, than an empirical model of spectra puts them; formation energies were 0.5 eV off for Schottky and Frenkel pairs, nearly all in halides, and a like calculation of neutral oxygen vacancies was 0.8 eV off."}, "notes": ["Charges from +1 to −1 were calculated, in a supercell of 72 atoms whose images lie 9.9 Å apart. There, at one mean-value k-point, away from Γ, VASP relaxed nine defect structures with PBEsol, and then, with r²SCAN, the best at each charge that the defect held. A relaxation stops, often at its first step in the second functional, once it is predicted to gain under 4 meV more in the first or 8 meV in the second, and that gain is counted. One that runs out of steps may have up to 50 meV left. The size correction (after Kumagai and Oba) uses a static permittivity of 13.4 to 16.6 by axis.", "The band edges are HSE06's, by our DFT code, 6.2 eV apart. Aligned by the mean electrostatic potential, HSE06's valence-band top lies 0.58 eV below r²SCAN's, and its conduction-band bottom 0.23 eV above r²SCAN's, whose gap is 5.43 eV with the supercell's settings. These values leave out spin–orbit coupling, which narrows the ground state's gap by 1.26 eV. Unless it is said below, a deep level stays put while those edges move, so its depth changes by that edge's shift.", "Only the nearest neighbours are listed, so longer bonds may be left out.", "The remaining notes are on the crystal's structure and ground state.", "With spin–orbit coupling a gap in r²SCAN is usually too narrow, so it needn't be nearer the real one than the gap without."], "caution": "Some of these results are doubtful; see the notes after them.", "structure": {"cell": {"a": 7.015, "c": 6.11}, "sites": [["Y", "2a", 0, 0, 0], ["Bi", "2c", 0, 0.5, 0.25], ["P", "2b", 0, 0, 0.5], ["P", "2d", 0, 0.5, 0.75], ["O", "8i", 0.1696, 0, 0.6606], ["O", "8i", 0.3247, 0, 0.0966]], "relaxed_in": "r²SCAN", "starting_structure": "a calculated one, made by putting other elements into a structure from the Materials Project or the Crystallography Open Database and relaxing it with the learned potential PET-OMat"}, "values": {"stable_charges": null, "transition_levels": null, "formation_energy_with_fermi_level_at_valence_band_top_eV": null, "formation_energy_with_fermi_level_in_mid_gap_eV": null}, "ground_state": {"method": "r²SCAN", "program": "our DFT code", "energy_above_hull_meV_per_atom": 22, "magnetic_order": "none"}, "notes_on_the_results": {"notes": ["The defect's levels aren't settled, since at a charge of +1 and 0 a run didn't finish or didn't settle.", "The study goes on without counting those runs of the defect, so none of the numbers below is settled. That leaves no calculated state at a charge of +1 and 0, though one there may be stable. It may lie far lower, so any formation energy below may be far too high, and any charge beyond those that were calculated is a guess. As the Fermi level rises through the gap, the defect's charge goes from 0 to −1. (0/−1) isn't settled: at a charge of 0, a state that holds its hole may be missing. It isn't known whether the defect can turn positive.", "At a charge of −1, it has 8 O at 2.37 to 2.46 Å, where Bi had 8 O at 2.38 to 2.45 Å.", "Formation energy, not settled: 0.79 eV with the Fermi level in mid-gap (3.85 eV or less at the valence-band top and −2.33 eV at the conduction-band bottom), under the conditions of growth that favour the defect most, with chemical potentials, counted from the elements at 0 K, of −5.94 eV for Yb and 0.00 eV for Bi, in equilibrium with solid BiPO₄ from the Materials Project and solid YbPO₄ from the Materials Project. Where the energy is below zero, the defect would form until it had moved the Fermi level. These energies put the crystal 22 meV per atom above its competing phases of other formulas, which is within the functional's error, so it is taken as level with them, which narrows the chemical potentials' range or fixes them.", "At a charge of +1, 0 and −1 at least one starting structure didn't settle, or rearranged the whole cell, and is left out. Where Yb has a partly filled d or f shell, its levels are less sure, since r²SCAN misplaces such a shell. Spin–orbit coupling is left out, though it is strong in the f shell of Yb. Not every starting structure settled in the search for a distortion that traps a hole at a charge of −1, so a lower state at a charge of 0 may have been missed.", "These further numbers aren't settled. A state at a charge of +1 isn't counted, since some of the charge is in a band. If it is counted, then by r²SCAN's own states, at +1 and −1, (+1/−1) lies 1.28 eV above the valence-band top. A carrier in a wide orbital is counted from its band edge there, and moves with it from r²SCAN to HSE06. The energy of so spread a hole depends on the cell. At its one k-point, the perfect crystal's highest filled level lies 0.12 eV below the valence-band top. With a calculated band mass of 0.88 free-electron masses, a hydrogen-like model would bind the hole at a charge of 0 by roughly 0.058 eV.", "The remaining notes are on the crystal's structure and ground state.", "Without spin–orbit coupling, a wide gap in r²SCAN of an oxide of Bi is typically within about 10% of the measured edge of absorption."]}, "run_times": {"this_property": ["Our DFT code, r²SCAN single point (12 atoms, 4×4×4 k-mesh): 8 s on 4 vCPUs (AMD EPYC).", "Our DFT code, HSE06 single point with band energies (12 atoms, 32 k-points, bands at 2 k-points): 12 s on 16 vCPUs (AMD EPYC).", "Our DFT code, r²SCAN single point with band energies (12 atoms, 5×5×5 k-mesh, bands at 4 k-points): 9 s on 4 vCPUs (Intel Xeon).", "Our DFT code, r²SCAN DFPT Γ-point phonons, permittivity and Born charges with their ground state (12 atoms, 4×4×4 k-mesh, further k-points of its own for the field's response): 21 s on 16 vCPUs (AMD EPYC).", "pydefect, finite-size charge corrections, 12 runs: 1 to 2 s each on 4 vCPUs, summing to 21 s.", "Its runs, timed or not, include those on the perfect crystal, and any on an element, but not those behind its hull of competing phases."]}}